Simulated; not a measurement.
{"formula": "FeIn2TeSe3", "space_group": "P1", "property": "orbital make-up of the electronic states", "method": {"name": "r²SCAN+rVV10, with Löwdin's projections of the states", "program": "our DFT code", "known_error": "In our tests on 61 crystals, our DFT code and VASP agreed within 0.05 eV on a centre and 1 point on a share nine times in ten, but another choice of orbitals often changes a share by 10 to 60% of itself, and typically moves a centre by 0.1 eV, or by 0.3 for an early metal's d and 0.7 for a metal's p."}, "notes": ["Our DFT code projects the states on free atoms' orbitals, made orthogonal by Löwdin's method, and our own script averages over energy, so counts and shares are approximate.", "A shell's centre is the mean energy of the middle 80% of its filled states, over all its element's atoms, and its marks are the means around their 10% and 90% points. Its count includes its share of the bonds, so a formally empty shell has one too.", "Energies are from the valence-band top, and states are counted down to −12 eV, or −17 for In 5s, In 5p, Te 5s, Te 5p and Se 4p. A shell may have gaps between its marks, so its centre is a mean and needn't be a level. Weight in a distant band can pull a mark far out, and the centre too.", "The shares of the highest filled and the lowest empty state are means over any states that are degenerate with them. Those within 0.3 eV can differ, since a flatter band nearby can outweigh that state.", "The rest of the states lies in shells that aren't named, such as most elements' outer s, or in no orbital, as between the atoms. Most metals' empty p shells aren't projected on, so their neighbours' counts and shares take in part of that weight.", "These states are calculated without spin–orbit coupling, which would split In 5p, Se 4p and Te 5p.", "The remaining notes are on the crystal's structure and ground state.", "Without a U, the gap in r²SCAN+rVV10 of a compound with moments on an open d shell can be several times too narrow.", "r²SCAN+rVV10 can choose the wrong magnetic order, or give one to a crystal that really has none."], "values": {"filled_shells": {"Fe 3d": {"electrons_per_atom": 6.4, "centre_eV": -3.15, "lower_mark_eV": -4.6, "upper_mark_eV": -0.5}, "In 5s": {"electrons_per_atom": 1.1, "centre_eV": -6.5, "lower_mark_eV": -12.7, "upper_mark_eV": -3.8}, "In 5p": {"electrons_per_atom": 1.6, "centre_eV": null, "lower_mark_eV": null, "upper_mark_eV": -1.9}, "Te 5s": {"electrons_per_atom": 1.7, "centre_eV": -11.2, "lower_mark_eV": -11.6, "upper_mark_eV": -7.5}, "Te 5p": {"electrons_per_atom": 4.4, "centre_eV": -2.61, "lower_mark_eV": -5.2, "upper_mark_eV": -1.0}, "Se 4p": {"electrons_per_atom": 4.6, "centre_eV": -3.11, "lower_mark_eV": -5.6, "upper_mark_eV": -1.4}}, "shares_within_0.3_eV_of_the_valence_band_top_percent": {"Fe 3d": 80, "Se 4p": 8, "In 5p": 4, "Te 5p": 3, "In 5s": 3, "the rest": 3}, "shares_within_0.3_eV_of_the_conduction_band_bottom_percent": {"Fe 3d": 76, "In 5s": 7, "Se 4p": 6, "In 5p": 3, "Te 5p": 2, "the rest": 5}, "shares_of_the_highest_filled_state_percent": {"Fe 3d": 78, "Se 4p": 11, "In 5p": 4, "Te 5p": 3, "In 5s": 1, "the rest": 2}, "shares_of_the_lowest_empty_state_percent": {"Fe 3d": 72, "In 5s": 12, "Se 4p": 8, "Te 5p": 2, "In 5p": 1, "the rest": 5}}, "structure": {"cell": {"a": 5.847, "b": 5.906, "c": 7.069, "alpha": 113.87, "beta": 113.42, "gamma": 90.78}, "sites": [["Fe", "1a", 0, 0, 0], ["In", "1a", 0.5098, 0.477, 0.9864], ["In", "1a", 0.7405, 0.2202, 0.4761], ["Te", "1a", 0.1338, 0.6439, 0.7159], ["Se", "1a", 0.3543, 0.3721, 0.2472], ["Se", "1a", 0.6225, 0.0757, 0.7346], ["Se", "1a", 0.9102, 0.8516, 0.2459]], "relaxed_in": "r²SCAN+rVV10", "starting_structure": "a calculated one from the Open Quantum Materials Database"}, "ground_state": {"method": "r²SCAN+rVV10", "program": "our DFT code", "energy_above_hull_meV_per_atom": 36, "magnetic_order": "antiferromagnetic"}, "notes_on_the_results": {"notes": ["Part of In 5p lies far down, among the s bands, which pull its lower mark down to −13.2 eV, and can pull its centre too, which comes out at −5.53 eV, so neither is given as a value."]}, "run_times": {"this_property": ["Our DFT code, r²SCAN+rVV10 single point with density of states (14 atoms, 90 k-points, 594-point k-mesh for the density of states, spin-polarised): 3.7 min on 16 vCPUs (AMD EPYC)."]}}